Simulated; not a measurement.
{"formula": "KSc3Cr2O8(OH)6", "space_group": "R-3m", "property": "spin–orbit splittings at the band edges", "method": {"name": "r²SCAN with spin–orbit coupling", "program": "dft", "known_error": "In our tests on 11 semiconductors with no atom heavier than tellurium, r²SCAN's split-off energies were typically 5% under the measured ones (in Carrier and Wei, arXiv:cond-mat/0403409), while its gaps are usually too narrow, and its spin splittings have had only one test against measurement (Sakano et al., arXiv:1205.3005)."}, "notes": ["The bands, and so the gap, were made self-consistent with spin–orbit coupling, with no atom moved.", "The crystal has an inversion, which with time reversal keeps every level twofold, so no band's spins are split.", "Coordinates of k are in the reciprocal axes of the conventional cell.", "The remaining notes are on the crystal's structure and ground state.", "In a chromate or an alkali metal's vanadate, the gap in r²SCAN can be too wide, as four were by 15 to 23% in our tests."], "values": {"r²SCAN_gap_without_the_coupling_eV": 3.03, "r²SCAN_gap_with_the_coupling_eV": 3.02, "valence_top_at": "zone-boundary point k = (0.5, 0, 0.5)", "conduction_bottom_at": "near k = (0, 0, 1.25)", "valence_spin_splitting_meV": 0, "valence_spin_splitting_coefficient_α_eV_Å": 0, "conduction_spin_splitting_meV": 0, "conduction_spin_splitting_coefficient_α_eV_Å": 0}, "structure": {"cell": {"a": 7.752, "c": 17.511}, "sites": [["K", "3a", 0, 0, 0], ["Sc", "9d", 0.5, 0, 0.5], ["Cr", "6c", 0, 0, 0.3151], ["O", "6c", 0, 0, 0.4075], ["O", "18h", 0.1148, 0.8852, 0.7183], ["O", "18h", 0.127, 0.873, 0.1364], ["H", "18h", 0.1391, 0.8609, 0.5511]], "relaxed_in": "r²SCAN", "starting_structure": "a calculated one from the Open Quantum Materials Database"}, "ground_state": {"method": "r²SCAN", "program": "dft", "energy_above_hull_meV_per_atom": 0, "magnetic_order": "none"}, "notes_on_the_results": {"notes": ["Without the coupling, neither edge is a threefold level that lies clear of the other bands, so no split-off energy is given."]}, "run_times": {"this_property": ["r²SCAN+SOC single point with band energies (26 atoms, 3×3×3 k-mesh, with a search for the band edges over many further k-points): 8 s on 16 vCPUs (AMD EPYC)."]}}